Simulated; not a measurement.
{"formula": "YMg2Ag3", "space_group": "P4/mmm", "property": "optical response and colour of a metal", "method": {"name": "r²SCAN", "program": "dft", "known_error": "In our tests on 21 metals, its reflectance near 633 nm missed the measured one by 4 percentage points in the median, but by 19 to 28 in copper, TiN and AuAl₂, and in an earlier test by 38 in VN."}, "notes": ["The spectrum is that of independent particles, without local fields or spin–orbit coupling. The free electrons' damping isn't calculated, but taken as 0.1 eV. The transitions between bands are smeared by 0.1 eV, and their lifetimes, which would smooth peaks and dips, are left out.", "A reflectance is a flat surface's at normal incidence, and the colour is that of its mirror reflection in daylight. They and ε are means over polarisations. The film is free-standing and has that mean ε, and the sunlight is AM1.5G. The sphere is far smaller than the wavelength, and a value for a range is a mean over photon energy.", "r²SCAN puts the filled d bands of Ag too high, so any transitions from them begin too low, in a true metal by some tenths of an eV.", "The lowest plasmon is taken as the first energy at which ε₁ rises through zero with an ε₂ under 2, or under 5 if that zero is sharp. The strongest peak of energy loss can lie far higher. Over 8 eV ε₁ often grazes zero, so the plasmon can be many eV wide, and another zero could have counted. Its energy hasn't been tested against measurement."], "values": {"unscreened_plasma_energy_of_free_electrons_eV": 6.18, "least_unscreened_plasma_energy_over_polarisations_eV": 5.65, "polarisation_of_plasmon_and_onset": "across c", "lowest_plasmon_eV": 9.98, "interband_onset_eV": null, "reflectance_percent": {"450 nm": 54, "550 nm": 67, "633 nm": 71, "650 nm": 72}, "permittivity_at_633_nm": {"ε1": -9.9, "ε2": 9.9}, "interband_ε2": {"0.5 eV": 100, "0.75 eV": 43, "1 eV": 21, "1.25 eV": 12, "1.5 eV": 10, "2 eV": 9.5, "3 eV": 6.0, "5 eV": 3.3}, "plasmonic_quality_−ε1/ε2_at_633_nm": 0.99, "colour_CIELAB": {"L*": 85, "a*": -2, "b*": 12, "C*": 12}, "sunlight_absorbed_by_an_opaque_piece_percent": 26, "daylight_through_a_10_nm_film_percent": 37, "width_of_hyperbolic_range_eV": 0.0, "absorption_of_a_small_sphere_in_water_um2_per_um3": {"400 to 700 nm": 31, "700 to 1350 nm": 3.6}, "mean_interband_ε2_from_800_to_2500_nm": 32}, "structure": {"cell": {"a": 3.396, "c": 10.407}, "sites": [["Y", "1a", 0, 0, 0], ["Mg", "2g", 0, 0, 0.344], ["Ag", "1d", 0.5, 0.5, 0.5], ["Ag", "2h", 0.5, 0.5, 0.1938]], "relaxed_in": "r²SCAN", "starting_structure": "a calculated one from the Alexandria database"}, "ground_state": {"method": "r²SCAN", "program": "dft", "energy_above_hull_meV_per_atom": 39, "magnetic_order": "none"}, "notes_on_the_results": {"notes": ["The free electrons' plasma energy is 6.18 eV (6.4 across c and 5.6 along c). The plasmon is given for light polarised across c, where the crystal conducts best. With the transitions between bands, the lowest plasmon lies at 9.98 eV, where that polarisation's ε₁ rises through zero and ε₂, with the free electrons' part, is 1.1. By axis, the lowest plasmons are: none under 8 eV across c and 7.39 eV (a zero at 3.06 eV is too damped) along c.", "Up to 8 eV, the mean ε₂ of the transitions between bands has a local peak of 9.1 at 3.5 eV. For light polarised across c, the ε₂ of the transitions between bands is already over 1 at 0.3 eV, the lowest energy that is looked at, so no onset is given. A clear window, in which it stays under 1 just above the plasmon, is looked for only where the plasmon lies under 5 eV.", "At 633 nm, by axis, ε is −9.1 + 13i across c and −11 + 3.8i along c. Depending on the polarisation, it reflects 64% across c and 84% along c, a contrast of 20 points.", "Between 0.5 and 5 eV, a small sphere of it in water absorbs with its most prominent peak at 2.90 eV, where its cross-section for each volume is 49 μm² per μm³ and ε is −1.1 + 5.1i for the polarisation that absorbs most. By 5 eV that cross-section has risen further, to 135. The sphere's plasmon needs ε₁ near −3.5 and a small ε₂.", "From 3.06 eV to 3.54 eV, ε₁ is negative for one polarisation and positive for another, and that is the widest of several such stretches. But to count as hyperbolic it has to be larger in size than ε₂ in both, and no such range is 0.05 eV wide. Within that stretch it comes nearest at 3.20 eV, where ε is −2.9 + 6.7i across c and 2.3 + 5.1i along c."]}, "run_times": {"this_property": ["r²SCAN single point with independent-particle optics (6 atoms, 486 k-points, 86 bands, k·p interpolation between the k-points): 49 s on 4 vCPUs (AMD EPYC)."]}}